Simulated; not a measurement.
{"formula": "CeMg2Si2", "space_group": "P4/mmm", "property": "optical response and colour of a metal", "method": {"name": "r²SCAN", "program": "dft", "known_error": "In our tests on 21 metals, its reflectance near 633 nm missed the measured one by 4 percentage points in the median, but by 19 to 28 in copper, TiN and AuAl₂, and in an earlier test by 38 in VN."}, "notes": ["The spectrum is that of independent particles, without local fields or spin–orbit coupling. The free electrons' damping isn't calculated, but taken as 0.1 eV. The transitions between bands are smeared by 0.1 eV, and their lifetimes, which would smooth peaks and dips, are left out.", "A reflectance is a flat surface's at normal incidence, and the colour is that of its mirror reflection in daylight. They and ε are means over polarisations. The film is free-standing and has that mean ε, and the sunlight is AM1.5G. The sphere is far smaller than the wavelength, and a value for a range is a mean over photon energy. The dip is the lowest clear local minimum from 390 to 750 nm, and its place is only rough.", "These are the figures of the magnetic order that is given, and can change much with that order. The plasma energy and colour can be far off if the moments are false. Correlation, which makes the electrons of a narrow f band heavier, is left out, so the real plasma energies are probably lower. r²SCAN misplaces the f levels of Ce, so the transitions from or to them are unreliable.", "The lowest plasmon is taken as the first energy at which ε₁ rises through zero with an ε₂ under 2, or under 5 if that zero is sharp. The strongest peak of energy loss can lie far higher. Over 8 eV ε₁ often grazes zero, so the plasmon can be many eV wide, and another zero could have counted. Its energy hasn't been tested against measurement.", "The remaining notes are on the crystal's structure and ground state.", "r²SCAN leaves the 4f electron of trivalent Ce at the Fermi level, which can make an insulator a metal. A partly filled 4f shell has several states in r²SCAN, and a calculation can end in one that is up to 0.1 eV per atom above the lowest.", "r²SCAN can give a metal moments that are too large, or that the real one lacks, and can choose the wrong order."], "values": {"unscreened_plasma_energy_of_free_electrons_eV": 1.6, "least_unscreened_plasma_energy_over_polarisations_eV": 1.39, "polarisation_of_plasmon_and_onset": "across c", "lowest_plasmon_eV": 14.39, "interband_onset_eV": null, "reflectance_percent": {"450 nm": 51, "550 nm": 51, "633 nm": 48, "650 nm": 49}, "permittivity_at_633_nm": {"ε1": 4.9, "ε2": 18}, "dip_in_reflectance": {"wavelength_nm": 610, "reflectance_percent": 48}, "interband_ε2": {"0.5 eV": 42, "0.75 eV": 53, "1 eV": 39, "1.25 eV": 23, "1.5 eV": 23, "2 eV": 18, "3 eV": 15, "5 eV": 9.4}, "colour_CIELAB": {"L*": 76, "a*": -3, "b*": -1, "C*": 3}, "sunlight_absorbed_by_an_opaque_piece_percent": 46, "daylight_through_a_10_nm_film_percent": 22, "width_of_hyperbolic_range_eV": 0.0, "absorption_of_a_small_sphere_in_water_um2_per_um3": {"400 to 700 nm": 13, "700 to 1350 nm": 5.3}, "mean_interband_ε2_from_800_to_2500_nm": 37}, "structure": {"cell": {"a": 4.237, "c": 5.83}, "sites": [["Ce", "1a", 0, 0, 0], ["Mg", "2e", 0, 0.5, 0.5], ["Si", "2h", 0.5, 0.5, 0.197]], "relaxed_in": "r²SCAN", "starting_structure": "a calculated one from the Materials Project"}, "ground_state": {"method": "r²SCAN", "program": "dft", "energy_above_hull_meV_per_atom": 0, "magnetic_order": "antiferromagnetic"}, "notes_on_the_results": {"notes": ["The free electrons' plasma energy is 1.60 eV (1.7 across c and 1.4 along c). The plasmon is given for light polarised across c, where the crystal conducts best. That polarisation's ε₁ first rises through zero at 0.22 eV, but with an ε₂ of 72 that is too damped to count as a plasmon. The lowest zero that is sharp, or has little loss, is the plasmon at 14.39 eV.", "Up to 8 eV, the mean ε₂ of the transitions between bands has a local peak of 56 at 0.7 eV. For light polarised across c, the ε₂ of the transitions between bands is already over 1 at 0.3 eV, the lowest energy that is looked at, so no onset is given. A clear window, in which it stays under 1 just above the plasmon, is looked for only where the plasmon lies under 5 eV.", "At 633 nm, depending on the polarisation, it reflects 47% across c and 50% along c, a contrast of 3 points.", "The absorption of a small sphere of it in water has no strong, clear peak between 0.5 and 5 eV, but rises to 53 μm² per μm³ by 5 eV. The sphere's plasmon needs ε₁ near −3.5 and a small ε₂.", "From 3.11 eV to 3.52 eV, ε₁ is negative for one polarisation and positive for another, and that is the widest of several such stretches. But to count as hyperbolic it has to be larger in size than ε₂ in both, and no such range is 0.05 eV wide. Within that stretch it comes nearest at 3.44 eV, where ε is 0.46 + 13i across c and −4.0 + 16i along c."]}, "run_times": {"this_property": ["r²SCAN single point with independent-particle optics (10 atoms, 432 k-points, 84 empty bands, spin-polarised): 14 min on 16 vCPUs (AMD EPYC)."]}}